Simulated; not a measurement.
{"formula": "HfS3", "space_group": "Cmcm", "property": "point defect", "of": {"defect": "interstitial H"}, "method": {"name": "HSE06 supercell at one k-point, with the atoms held where r²SCAN+rVV10 left them after a search in PBEsol, and corrected for its size", "program": "VASP 6.6.1, with our DFT code for the band gap and the permittivities, and pydefect 0.10.1 for the correction"}, "notes": ["Charges from +1 to −1 were calculated, in a supercell of 48 atoms whose images lie 10.1 Å apart. There, at one mean-value k-point, away from Γ, VASP relaxed 13 defect structures with PBEsol, and then, with r²SCAN+rVV10, the best at each charge that the defect held. A relaxation stops, often at its first step in the second functional, once it is predicted to gain under 4 meV more in the first or 8 meV in the second, and that gain is counted. One that runs out of steps may have up to 50 meV left. The size correction (after Kumagai and Oba) uses a static permittivity of 5.5 to 14.3 by axis.", "VASP then ran HSE06 on four of the defect's structures and on the perfect cell, with the atoms held. Those are the states that were stable in r²SCAN or might become so, and the hybrid hasn't tested any other charge. The valence-band top is the perfect cell's highest level, moved by r²SCAN's step from its k-point to the true top, and the gap of 1.8 eV is HSE06's by our DFT code. These values leave out spin–orbit coupling, which hardly changes the ground state's gap.", "Only its likeliest places were calculated, so a lower one may have been missed. Only the nearest neighbours are listed, so longer bonds may be left out.", "The remaining notes are on the crystal's structure and ground state.", "The gap in r²SCAN+rVV10 is typically 20 to 30% too narrow, by our tests."], "caution": "The crystal's structure or ground state is in some doubt; see the notes after the results.", "values": {"host_band_gap_eV": 1.79, "stable_charges": [1, -1], "transition_levels": [{"charges": "+1/-1", "above_valence_band_eV": 1.04, "below_conduction_band_eV": 0.75}]}, "structure": {"cell": {"a": 5.1, "b": 18.193, "c": 3.596}, "sites": [["Hf", "4c", 0, 0.1742, 0.25], ["S", "4c", 0, 0.7239, 0.25], ["S", "8g", 0.2042, 0.9111, 0.25]], "relaxed_in": "r²SCAN+rVV10", "starting_structure": "a calculated one from the Alexandria database"}, "ground_state": {"method": "r²SCAN+rVV10", "program": "our DFT code", "energy_above_hull_meV_per_atom": 8, "magnetic_order": "none"}, "notes_on_the_results": {"notes": ["As the Fermi level rises through the gap, the defect's charge goes from +1 to −1. (+1/−1) lies 1.04 eV above the valence-band top and 0.75 eV below the conduction-band bottom. It takes more than one electron at once (negative U), and there the charge 0 lies 0.15 eV higher.", "Counting from the valence-band top, the study from r²SCAN+rVV10's energies, in the same gap, has (+1/−1) at 0.89 eV.", "At a charge of +1, it has 1 S at 1.38 Å. At a charge of −1, it has 1 S at 1.35 Å.", "In r²SCAN+rVV10 the lowest state at a charge of −1 came from the proton's own structure, and lies 0.20 eV below the best from the other starting structures. From +1 to that state the H stays bonded to S, and one S–S bond lengthens from 2.07 to 2.83 Å.", "The remaining notes are on the crystal's structure and ground state.", "The crystal lies 8 meV per atom above another structure of this formula, one from the Materials Project in space group P2_1/m."], "on_the_method": {"known_error": "This sort of defect wasn't checked systematically, but donors' levels deeper than 0.1 eV were 0.3 eV from measured ones on average, and anion vacancies' 0.5 eV."}}, "run_times": {"this_property": ["Our DFT code, r²SCAN single point, 2 runs (8 atoms): 8 s (60 k-points) and 10 s (224 k-points) on 4 vCPUs (AMD EPYC).", "Our DFT code, r²SCAN single point with band energies, 2 runs (8 atoms, 60 k-points): 6 s (bands at 4 k-points) and 10 s (bands at 68 k-points) on 4 vCPUs (AMD EPYC).", "Our DFT code, HSE06 single point with band energies (8 atoms, 96 k-points, bands at 1 k-point): 47 s on 16 vCPUs (AMD EPYC).", "Our DFT code, r²SCAN single point with band energies (8 atoms, 140 k-points, bands at 4 k-points): 5 s on 4 vCPUs (AMD EPYC).", "Our DFT code, r²SCAN DFPT Γ-point phonons, permittivity and Born charges with their ground state (8 atoms, 140 k-points, 480-point k-mesh for the density and further k-points of its own for the field's response): 55 s on 16 vCPUs (AMD EPYC).", "pydefect, finite-size charge corrections, 17 runs: 2 to 3 s each on 4 vCPUs (AMD EPYC), summing to 44 s.", "Its runs, timed or not, include those on the perfect crystal, and the semilocal search for the defect's structures."]}}